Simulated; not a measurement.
{"formula": "AgTiF5", "space_group": "C2/c", "property": "band gap under pressure", "method": {"name": "r²SCAN, from cells of slightly less and more volume with the shape and atoms relaxed, at 0 K", "program": "dft", "known_error": "In our tests of r²SCAN on nine mostly stiff crystals without moments, the gap's dE/d ln V was on average 1.0 eV from the measured one and its dE/dP 7 meV per GPa, though a soft crystal's error per GPa can be many times that."}, "notes": ["The remaining notes are on the crystal's structure and ground state.", "r²SCAN puts Cu's and Ag's filled d levels too high, so such a compound's gap is typically 1 to 2 eV too narrow, and can close."], "caution": "Some of these results are doubtful; see the notes after them.", "values": {"gap_slope_with_pressure_meV_per_GPa": -50.8, "gap_slope_with_log_volume_eV": 0.92, "least_direct_gap_slope_with_log_volume_eV": 0.92, "hydrostatic_bulk_modulus_GPa": 18.1}, "structure": {"cell": {"a": 7.769, "b": 8.137, "c": 7.632, "beta": 118.66}, "sites": [["Ag", "4a", 0, 0, 0], ["Ti", "4b", 0, 0.5, 0], ["F", "4e", 0, 0.448, 0.25], ["F", "8f", 0.0355, 0.2823, 0.9668], ["F", "8f", 0.2299, 0.0298, 0.362]], "relaxed_in": "r²SCAN", "starting_structure": "a guess, made by putting other elements into another crystal's structure, and relaxing or resizing it with learned potentials"}, "ground_state": {"method": "r²SCAN", "program": "dft", "energy_above_hull_meV_per_atom": 3, "band_gap_eV": 1.91, "magnetic_order": "none"}, "notes_on_the_results": {"notes": ["With 2% less and more volume (steps of 0.02 in ln V), and the shape and atoms relaxed, the pressure changes by +0.39 and −0.33 GPa, which is a bulk modulus of 18.1 GPa. Each 1% of volume changes a by 0.32%, b by 0.51% and c by 0.28%, and the angles too.", "The r²SCAN gap changes by −17 meV when squeezed and by +20 meV when stretched, so dE/d ln V is 0.92 eV and dE/dP is −50.8 meV per GPa.", "The gap stays direct, so the least direct gap has nearly the same slope.", "Its elastic constants didn't settle whether the structure is mechanically stable, and these results are for it with its symmetry kept.", "A slope of under 1 eV in the volume is within the method's error, so even its sign is unsure."]}, "run_times": {"this_property": ["r²SCAN relaxation in a fixed cell, 7 runs (14 atoms, 180 k-points): from 6 s (1 step) to 18 s (5 steps) on 16 vCPUs (AMD EPYC), summing to 75 s.", "r²SCAN single point with band energies, 3 runs (14 atoms, 45 k-points): from 15 s (bands at 49 k-points) to 23 s (bands at 60 k-points) on 4 vCPUs (Intel Xeon), summing to 61 s.", "Together these used 24 vCPU-minutes."]}}